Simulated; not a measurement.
{"formula": "Co5Pt2", "space_group": "C2/m", "property": "relaxed structure and formation energy", "method": {"name": "r²SCAN", "program": "dft", "known_error": "On magnetic metals in our tests, it missed measured formation enthalpies by 0.08 eV per atom and volumes by 2% on average. Its competing phases and elements may have used one too. Put on one zero, their energies agreed within 0.13 meV per atom in nine of ten, but about one magnetic run in fifty ended in another state."}, "notes": ["A learned potential took the relaxation's first steps, and DFT finished it. No distortion of lower symmetry was looked for, except any that an order of spins or orbitals brings, so the crystal may be unstable against one.", "The values with spin–orbit coupling rest on a further run, with no atom moved and the spins started along c. All the others leave it out.", "The hull is built from a list of measured and predicted phases of these elements, in the same method. Most of those were relaxed by a learned potential and then loosely by DFT, which in a few left the potential's cell as it was.", "In our tests the cohesive energies of 22 transition metals missed by 0.4 eV per atom on average, and a compound carries its elements' errors in proportion.", "The states at the Fermi level are averaged over about 0.1 eV.", "A label such as Co1 counts that element's sites, in the structure's order.", "The formation energy is relative to ferromagnetic fcc Co (lower in r²SCAN than its usual form) and fcc Pt.", "Our list of phases has no other structure of this formula, so none was compared.", "r²SCAN puts the magnetic metals Cr, Fe and Co too low in energy beside many of their compounds, so one that has been made can seem unstable, most of all where that element is among its competing phases. In our tests, the formation energies of CoSb, Co₂P, Zr₂Co, HfCo₂, FeGe, FeSi and Cr₃Si lay about 0.1 to 0.2 eV per atom above measured ones, but those of Pt's alloys with Cr or Fe (CrPt₃, FePt, FePt₃ and Fe₃Pt) lay about as far below.", "r²SCAN can give a metal moments that are too large, or that the real one lacks, and can choose the wrong order."], "values": {"formation_energy_eV_per_atom": -0.065, "energy_above_hull_meV_per_atom": 56, "cohesive_energy_eV_per_atom": 5.06, "band_gap_eV": 0.0, "states_at_fermi_level_per_eV_per_atom": 0.79, "unenhanced_sommerfeld_coefficient_mJ_per_K2_per_mol_of_atoms": 1.86, "density_g_per_cm3": 13.23, "volume_Å3_per_atom": 12.28, "magnetic_order": "ferromagnetic", "kind_of_order_is_decided_in_this_method": true, "net_moment_μB_per_formula_unit": 10.31, "formation_energy_with_spin_orbit_eV_per_atom": -0.06, "band_gap_with_spin_orbit_eV": 0.0, "states_at_fermi_level_with_spin_orbit_per_eV_per_atom": 0.81, "dimensions_of_bonding": 3, "is_polar": false, "nearest_neighbours_Å": {"Co–Co": 2.52, "Co–Pt": 2.55}, "neighbours": {"Co1": "4 Pt at 2.57 Å and 8 Co (4 at 2.58, 2 at 2.59 and 2 at 2.61 Å) [cuboctahedron]", "Co2": "7 Co at 2.52 to 2.72 Å and 5 Pt (1 at 2.55, 2 at 2.63 and 2 at 2.65 Å) [cuboctahedron]", "Co3": "4 Pt (1 at 2.55, 2 at 2.57 and 1 at 2.58 Å) and 8 Co at 2.56 to 2.61 Å [cuboctahedron]", "Pt": "11 Co at 2.55 to 2.65 Å and 1 Pt at 2.66 Å [cuboctahedron]"}, "lowest_mixture_of_other_formulas": [{"formula": "Co3Pt", "space_group": "P6_3/mmc", "share_of_atoms": 0.898, "formation_energy_eV_per_atom": -0.117, "structure_is_from": "the Materials Project"}, {"formula": "Co2Pt3", "space_group": "I4/mmm", "share_of_atoms": 0.102, "formation_energy_eV_per_atom": -0.147, "structure_is_from": "Alexandria"}], "energy_above_that_mixture_meV_per_atom": 56}, "structure": {"cell": {"a": 8.197, "b": 3.654, "c": 5.804, "beta": 98.7}, "sites": [["Co", "2a", 0, 0, 0], ["Co", "4i", 0.1498, 0, 0.4258], ["Co", "4i", 0.2865, 0, 0.8563], ["Pt", "4i", 0.4278, 0, 0.2789]], "relaxed_in": "r²SCAN", "before_relaxation": {"source": "a calculated one from the Alexandria database", "space_group": "C2/m", "cell": {"a": 8.24, "b": 3.66, "c": 5.846, "beta": 98.45}, "sites": [["Co", "2a", 0, 0, 0], ["Co", "4i", 0.1484, 0, 0.426], ["Co", "4i", 0.2866, 0, 0.8555], ["Pt", "4i", 0.4265, 0, 0.2777]]}}, "notes_on_the_results": {"notes": ["The relaxed crystal is itself among the listed phases, one from Alexandria."]}, "run_times": {"relaxation_and_ground_state": ["The learned potential PET-OMat, first guess at the structure, which DFT may not use (7 atoms): 9 s on 4 vCPUs (AMD EPYC).", "r²SCAN single point, 9 runs (7 atoms): from 9 s (400 k-points, light settings) to 44 s (400 k-points, spin-polarised, light settings) on 4 vCPUs (AMD EPYC), summing to 2.9 min.", "r²SCAN single point, 23 runs (spin-polarised): from 8 s (14 atoms, 200 k-points, light settings) to 32 s (28 atoms, 108 k-points, light settings) on 16 vCPUs, summing to 6.2 min.", "r²SCAN relaxation, 5 runs (spin-polarised): from 28 s (7 atoms, 480 k-points, 7 steps) to 83 s (28 atoms, 120 k-points, 7 steps) on 16 vCPUs, summing to 3.9 min.", "r²SCAN single point (7 atoms, 400 k-points, spin-polarised, light settings): 41 s on 4 vCPUs (AMD EPYC).", "r²SCAN single point with band energies, 2 runs (7 atoms, 980 k-points, bands at 355 k-points, spin-polarised): 16 to 18 s each on 16 vCPUs (AMD EPYC).", "r²SCAN single point with density of states (7 atoms, 240 k-points, 1,920-point k-mesh for the density of states, spin-polarised): 10 s on 16 vCPUs (AMD EPYC).", "r²SCAN+SOC single point with density of states (7 atoms, 240 k-points, 1,920-point k-mesh for the density of states): 2.0 min on 16 vCPUs (AMD EPYC).", "Together these used 3.7 vCPU-hours."]}}